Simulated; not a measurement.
{"formula": "Tm3Mn3Ga2Si", "space_group": "P-62m", "property": "relaxed structure and formation energy", "method": {"name": "r²SCAN", "program": "our DFT code", "known_error": "On magnetic metals in our tests, it missed measured formation enthalpies by 0.08 eV per atom and volumes by 2% on average. Its competing phases and elements may have used one too. Put on one zero, their energies agreed within 0.13 meV per atom in nine of ten, but about one magnetic run in fifty ended in another state."}, "notes": ["A learned potential took the relaxation's first steps, and DFT finished it. No distortion of lower symmetry was looked for, except any that an order of spins or orbitals brings, so the crystal may be unstable against one.", "The hull is built from a list of measured and predicted phases of these elements, in the same method. Most of those were relaxed by a learned potential and then loosely by DFT, which in a few left the potential's cell as it was.", "The states at the Fermi level are averaged over about 0.1 eV.", "Our list of phases has no other structure of this formula, so none was compared.", "Tm is calculated as trivalent, with its 4f electrons held in the core, so their moment and levels are left out. Its PAW file is pslibrary's, regenerated with an added f projector that was set by agreement with VASP.", "Holding 4f in the core leaves false steps in formation energy from one lanthanide to the next. The energy above the hull mostly cancels these steps. A frozen 4f shell overstates the lanthanides' contraction. In our r²SCAN tests against measured cells, insulators' volumes were typically 2% too large with Pr or Nd and 1 to 2% too small with Dy to Tm, against 0.5% too large with Y, La or Lu.", "r²SCAN can give a metal moments that are too large, or that the real one lacks, and can choose the wrong order.", "r²SCAN's large moments on Mn made several metals' volumes over 5% too large in our tests."], "caution": "Some of these results are doubtful; see the notes after them.", "values": {"formation_energy_eV_per_atom": -0.56, "energy_above_hull_meV_per_atom": 8, "band_gap_eV": 0.0, "states_at_fermi_level_per_eV_per_atom": 0.44, "unenhanced_sommerfeld_coefficient_mJ_per_K2_per_mol_of_atoms": 1.03, "density_g_per_cm3": 8.08, "volume_Å3_per_atom": 19.17, "magnetic_order_without_4f_moments": "antiferromagnetic", "kind_of_order_is_decided_in_this_method": true, "net_moment_without_4f_moments_μB_per_formula_unit": 0.0, "dimensions_of_bonding": 3, "is_polar": false, "nearest_neighbours_Å": {"Mn–Si": 2.6, "Mn–Ga": 2.76, "Tm–Si": 2.91}, "neighbours": {"Tm": "1 Si at 2.91 Å, 4 Ga at 2.93 Å, 6 Mn (2 at 3.20 and 4 at 3.25 Å) and 4 Tm at 3.64 Å", "Mn": "2 Si at 2.60 Å, 2 Ga at 2.76 Å, 2 Mn at 2.80 Å and 6 Tm (2 at 3.20 and 4 at 3.25 Å)", "Ga": "3 Mn at 2.76 Å and 6 Tm at 2.93 Å", "Si": "6 Mn at 2.60 Å and 3 Tm at 2.91 Å"}, "lowest_mixture_of_other_formulas": [{"formula": "TmMnGa", "space_group": "Pnma", "share_of_atoms": 0.667, "formation_energy_eV_per_atom": -0.512, "structure_is_by_analogy": true}, {"formula": "TmMnSi", "space_group": "Pnma", "share_of_atoms": 0.333, "formation_energy_eV_per_atom": -0.68, "structure_is_from": "the Materials Project"}], "energy_above_that_mixture_meV_per_atom": 8}, "measured": ["Measured: volume 19.05 Å³/atom (diffraction)."], "structure": {"cell": {"a": 6.989, "c": 4.079}, "sites": [["Tm", "3f", 0.4168, 0, 0], ["Mn", "3g", 0.7687, 0, 0.5], ["Ga", "2d", "1/3", "2/3", 0.5], ["Si", "1a", 0, 0, 0]], "relaxed_in": "r²SCAN", "before_relaxation": {"source": "a calculated one from the Materials Project", "space_group": "P-62m", "cell": {"a": 7.027, "c": 3.862}, "sites": [["Tm", "3f", 0.4046, 0, 0], ["Mn", "3g", 0.7786, 0, 0.5], ["Ga", "2d", "1/3", "2/3", 0.5], ["Si", "1a", 0, 0, 0]]}}, "notes_on_the_results": {"notes": ["The formation energy is relative to hcp Tm (taken without spin, though weak 5d moments would lower it by about 25 meV per atom), antiferromagnetic δ-Mn (lower in r²SCAN than its usual form), α-Ga and diamond Si.", "A non-collinear magnetic order, of which none was calculated, is likely to be lower.", "In its magnetic order, a distortion strains the crystal by up to 0.5% and shifts atoms by up to 0.03 Å, which is averaged out in the structure that is given."]}, "run_times": {"relaxation_and_ground_state": ["The learned potential PET-OMat, first guess at the structure, which DFT may not use (9 atoms): 6 s on 4 vCPUs (AMD EPYC).", "Our DFT code, r²SCAN single point, 10 runs (spin-polarised): from 21 s (9 atoms, 360 k-points, light settings) to 6.1 min (18 atoms, 312 k-points) on 4 vCPUs, summing to 16 min.", "Our DFT code, r²SCAN single point, 4 runs (18 atoms, 180 k-points, spin-polarised, light settings): 14 to 20 s each on 16 vCPUs, summing to 68 s.", "Our DFT code, r²SCAN relaxation (9 atoms, 270 k-points, spin-polarised, 7 steps): 75 s on 4 vCPUs (Intel Xeon 6975P-C).", "Our DFT code, r²SCAN relaxation, 3 runs (spin-polarised): from 31 s (9 atoms, 270 k-points, 6 steps) to 39 s (9 atoms, 637 k-points, 7 steps) on 16 vCPUs (AMD EPYC), summing to 1.8 min.", "Our DFT code, r²SCAN single point with band energies (18 atoms, 312 k-points, bands at 195 k-points, spin-polarised): 7 s on one H100 GPU.", "Together these used 1.9 vCPU-hours and 7 s of an H100."]}}